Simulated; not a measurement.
{"formula": "Rb2CuBr4", "space_group": "P4/mmm", "property": "magnetic ordering temperature, exchange couplings and magnons", "method": {"name": "r²SCAN+U+rVV10 (U = 3 eV on Cu) fit to collinear orders' energies, with a classical Monte Carlo", "program": "The DFT code and UppASD 6.0.2", "known_error": "Our tests had too few crystals with such spins to give its error."}, "notes": ["The couplings are from the energies of collinear orders, with the relaxed crystal held. 14 runs were made, in cells of up to 28 atoms. The k-meshes have 12 to 27 points.", "The magnons are from linear spin-wave theory without anisotropy.", "Without a U, this fit gave KCuF₃ five times its measured temperature, so with spins on Cu its temperatures may be far too high.", "The Curie–Weiss temperature is much rougher than an ordering temperature, and can have the wrong sign where couplings compete.", "A coupling's neighbours are the number of such pairs that an atom of its first site has, on average.", "With the same couplings, quantum spins S would have mean-field and Curie–Weiss temperatures (S + 1)/S times as large as these classical ones.", "With a U the couplings and magnons may still be too strong. Classical spins order too low, which can hide that in the temperature.", "The remaining notes are on the crystal's structure and ground state.", "In our tests on five chlorides and bromides, the gap in r²SCAN with a U was up to 1.5 eV too narrow.", "r²SCAN+U+rVV10 can choose the wrong magnetic order, or give one to a crystal that really has none."], "values": {"neel_temperature_K": 42, "mean_field_temperature_K": 73, "curie_weiss_temperature_K": -73, "model_keeps_the_order": true, "magnon_bandwidth_meV": 38, "fastest_magnon_speed_km_per_s": 30, "slowest_magnon_speed_km_per_s": 4.4, "mean_spins_with_what_they_induce_μB": {"Cu": 1.0}, "chief_couplings": [{"pair": "Cu–Cu", "distance_Å": 4.42, "neighbours": 2, "spins": "opposed", "J_meV": -0.28}, {"pair": "Cu–Cu", "distance_Å": 7.55, "neighbours": 4, "spins": "opposed", "J_meV": -4.59}]}, "structure": {"cell": {"a": 7.55, "c": 4.424}, "sites": [["Rb", "2e", 0, 0.5, 0.5], ["Cu", "1a", 0, 0, 0], ["Br", "4j", 0.2276, 0.2276, 0]], "relaxed_in": "r²SCAN+U+rVV10 (U = 3 eV on Cu)", "starting_structure": "a calculated one, made by putting other elements into a structure from the Materials Project or the Crystallography Open Database and relaxing it with the learned potential PET-OMat"}, "ground_state": {"method": "r²SCAN+U+rVV10", "program": "dft", "energy_above_hull_meV_per_atom": 19, "magnetic_order": "antiferromagnetic"}, "notes_on_the_results": {"notes": ["They are fitted to E = −Σ J e·e over pairs of unit vectors, so a positive J favours parallel spins. There are 4 couplings, out to 8.8 Å, which take in those of longer bonds. Of the couplings, 2 are too small to tell from none, and taken as none. The fit misses the energies by 0.13 meV per spin, where those energies span 19 meV per spin.", "All of one atom's couplings add up to: Cu +18.9 meV. In such a sum each counts as positive where it favours this order. In the model, parallel spins lie 19 meV per spin above this order, with the structure held.", "In the model this order is stable against every small turn, so no spiral, canting or other order lies lower.", "The remaining notes are on the crystal's structure and ground state.", "Another structure of this formula, one built by analogy in space group Cmce, lies 14 meV per atom below the crystal."]}, "run_times": {"this_property": ["r²SCAN+U+rVV10 single point, 8 runs (14 atoms, spin-polarised): from 22 s to 29 s (both of those: 3×3×3 k-mesh) on 4 vCPUs (Intel Xeon), summing to 3.4 min.", "r²SCAN+U+rVV10 single point, 6 runs (28 atoms, spin-polarised): from 12 s (16 k-points) to 29 s (12 k-points) on 16 vCPUs, summing to 2.0 min.", "UppASD, classical Heisenberg Monte Carlo temperature scan with the model's ground state and spin waves (2 spins and 6 couplings per cell, supercells of some thousands of spins): 19 s on 16 vCPUs (AMD EPYC).", "Together these used 51 vCPU-minutes."]}}